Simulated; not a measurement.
{"formula": "CaZrO3", "space_group": "Pnma", "property": "relaxed structure and ground state", "method": {"name": "PBEsol", "program": "dft", "in_general": "The crystal is relaxed with density functional theory in a plane-wave PAW code, using PBEsol, a GGA functional, with spin. DFT starts from a learned potential's guess (PET-MAD or PET-OMat) where that lies near the starting structure, and from the starting structure too where the guess goes far. A few collinear magnetic orders are tried wherever a moment survives, and the relaxation keeps the starting symmetry unless such an order lowers it. All this is at 0 K, for perfectly ordered crystals, without zero-point energy, spin–orbit coupling, a Hubbard U or long-range dispersion forces."}, "structure": {"cell": {"a": 5.746, "b": 7.973, "c": 5.551}, "sites": [["Ca", "4c", 0.052, 0.25, 0.4859], ["Zr", "4a", 0, 0, 0], ["O", "4c", 0.4576, 0.25, 0.6092], ["O", "8d", 0.1999, 0.5581, 0.6973]], "relaxed_in": "PBEsol", "starting_structure": "a measured one from the Crystallography Open Database", "before_relaxation": {"space_group": "Pnma", "cell": {"a": 5.759, "b": 8.007, "c": 5.583}, "sites": [["Ca", "4c", 0.0495, 0.25, 0.4878], ["Zr", "4a", 0, 0, 0], ["O", "4c", 0.4599, 0.25, 0.6044], ["O", "8d", 0.2, 0.5554, 0.6976]]}}, "values": {"volume_Å3_per_atom": 12.71, "density_g_per_cm3": 4.68, "formation_energy_eV_per_atom": -3.383, "band_gap_eV": 4.02, "least_direct_gap_eV": 4.02, "magnetic_order": "none"}, "measured": ["Measured at an unlisted temperature: a = 5.759 Å, b = 8.007 Å and c = 5.583 Å (Levin et al., Journal of Solid State Chemistry 175, 170, 2003; COD 1532747). The relaxed volume is 1.2% smaller. In the measured cell, the relaxed fractional coordinates put every atom within 0.03 Å of its measured place."], "notes_on_the_results": {"notes": ["Relaxed CaZrO₃: space group Pnma, 20 atoms in the primitive cell, 12.71 Å³ per atom, 4.68 g/cm³", "Neighbours: Ca has 8 O at 2.31 to 2.85 Å [1 more O at 3.35 Å]. Zr has 6 O (4 at 2.09 and 2 at 2.10 Å) [ZrO₆ octahedron]. O1 has 2 Zr at 2.10 Å (144° apart) and 2 Ca at 2.31 and 2.43 Å. O2 has 2 Zr at 2.09 Å (146° apart) and 3 Ca (1 at 2.34, 1 at 2.63 and 1 at 2.85 Å). The shortest Ca–Zr distance is 3.26 Å, Ca–Ca 3.89 Å and Zr–Zr 3.99 Å.", "Formation energy: −3.383 eV per atom, from fcc Ca (space group Fm-3m), hcp Zr (space group P6_3/mmc) and O₂ molecules.", "Magnetism: no moments survive from a start with parallel spins.", "Band gap (PBEsol): 4.02 eV, direct, at Γ."]}, "run_times": {"this_calculation": ["PBEsol single point, 2 runs (20 atoms): 9 s (36 k-points, spin-polarised) and 20 s (150 k-points) on 4 vCPUs (AMD EPYC).", "PBEsol relaxation (20 atoms, 36 k-points, 5 steps): 14 s on 4 vCPUs (AMD EPYC).", "PBEsol single point with band energies, 2 runs (20 atoms, 36 k-points): 6 s (bands at 9 k-points) and 31 s (bands at 70 k-points) on 4 vCPUs (AMD EPYC).", "Together these used 5.3 vCPU-minutes."]}}